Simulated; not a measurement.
{"formula": "SrAuSb", "space_group": "P6_3/mmc", "property": "optical response and colour of a metal", "method": {"name": "r²SCAN+rVV10", "program": "dft", "known_error": "In our tests on 21 metals, its reflectance near 633 nm missed the measured one by 4 percentage points in the median, but by 19 to 28 in copper, TiN and AuAl₂, and in an earlier test by 38 in VN."}, "notes": ["The spectrum is that of independent particles, without local fields or spin–orbit coupling. The free electrons' damping isn't calculated, but taken as 0.1 eV. The transitions between bands are smeared by 0.1 eV, and their lifetimes, which would smooth peaks and dips, are left out.", "A reflectance is a flat surface's at normal incidence, and the colour is that of its mirror reflection in daylight. They and ε are means over polarisations. The film is free-standing and has that mean ε, and the sunlight is AM1.5G. The sphere is far smaller than the wavelength, and a value for a range is a mean over photon energy.", "r²SCAN+rVV10 puts the filled d bands of Au too high, so any transitions from them begin too low, in a true metal by some tenths of an eV."], "caution": "Some of these results are doubtful; see the notes after them.", "structure": {"cell": {"a": 4.7, "c": 8.68}, "sites": [["Sr", "2a", 0, 0, 0], ["Au", "2c", "1/3", "2/3", 0.25], ["Sb", "2d", "1/3", "2/3", 0.75]], "relaxed_in": "r²SCAN+rVV10", "starting_structure": "a calculated one from the Open Quantum Materials Database"}, "values": {"unscreened_plasma_energy_of_free_electrons_eV": null, "polarisation_of_plasmon_and_onset": "none, as they are those of the mean ε", "lowest_plasmon_eV": null, "interband_onset_eV": null, "reflectance_percent": {"450 nm": 49, "550 nm": 51, "633 nm": 52, "650 nm": 51}, "permittivity_at_633_nm": {"ε1": 18, "ε2": 24}, "interband_ε2": {"0.5 eV": 12, "0.75 eV": 10, "1 eV": 7.3, "1.25 eV": 6.1, "1.5 eV": 5.7, "2 eV": 24, "3 eV": 10, "5 eV": 6.0}, "colour_CIELAB": {"L*": 77, "a*": 0, "b*": 2, "C*": 2}, "sunlight_absorbed_by_an_opaque_piece_percent": 56, "daylight_through_a_10_nm_film_percent": 19, "width_of_hyperbolic_range_eV": 0.0, "absorption_of_a_small_sphere_in_water_um2_per_um3": {"400 to 700 nm": 13, "700 to 1350 nm": 2.1}, "mean_interband_ε2_from_800_to_2500_nm": 8.0}, "ground_state": {"method": "r²SCAN+rVV10", "program": "dft", "energy_above_hull_meV_per_atom": 0, "magnetic_order": "none"}, "notes_on_the_results": {"notes": ["In this method it is a semimetal, whose few free carriers depend on how the Fermi level is smeared. Their plasma energy comes out about 1.3 eV (1.5 across c and 0.4 along c), which is too rough to count as a value, and the plasmon gets none either.", "Up to 8 eV, the mean ε₂ of the transitions between bands has local peaks of 12 at 0.6 eV, 23 at 2.1 eV and 5.1 at 7.0 eV. It is already over 1 at 0.3 eV, the lowest energy that is looked at, so no onset is given.", "At 633 nm, depending on the polarisation, it reflects 51% across c and 55% along c, a contrast of 4 points.", "The absorption of a small sphere of it in water has no strong, clear peak between 0.5 and 5 eV, but rises to 71 μm² per μm³ by 5 eV. The sphere's plasmon needs ε₁ near −3.5 and a small ε₂.", "From 3.96 eV to 7.07 eV, ε₁ is negative for one polarisation and positive for another, and that is the widest of several such stretches. But to count as hyperbolic it has to be larger in size than ε₂ in both, and no such range is 0.05 eV wide. Within that stretch it comes nearest at 4.80 eV, where ε is −3.4 + 6.7i across c and 4.3 + 5.0i along c.", "The remaining notes are on the crystal's structure and ground state.", "The crystal's relaxation began in space group P6_3mc with 6 atoms in the primitive cell, and ended within 0.03 Å of the higher symmetry of space group P6_3/mmc.", "Learned potentials relaxed some other structures of this formula and put them higher, and DFT didn't calculate them, so one may still be lower."]}, "run_times": {"this_property": ["r²SCAN+rVV10 single point with independent-particle optics (6 atoms, 405 k-points, 100 bands, k·p interpolation between the k-points): 68 s on 4 vCPUs (AMD EPYC)."]}}